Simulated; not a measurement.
{"formula": "Al2CS", "space_group": "P-4m2", "property": "point defect", "of": {"defect": "C on S's site"}, "method": {"name": "DD-RSH-CAM supercell at one k-point, with the atoms held where r²SCAN left them after a search in PBEsol, and corrected for its size", "program": "VASP 6.6.1, with our DFT code for the band gap and the permittivities, and pydefect 0.10.1 for the correction"}, "notes": ["Charges from +4 to −2 were calculated, in a supercell of 64 atoms whose images lie 10.3 Å apart. There, at one mean-value k-point, away from Γ, VASP relaxed 23 defect structures with PBEsol, and then, with r²SCAN, the best at each charge that the defect held. A relaxation stops, often at its first step in the second functional, once it is predicted to gain under 4 meV more in the first or 8 meV in the second, and that gain is counted. One that runs out of steps may have up to 50 meV left. The size correction (after Kumagai and Oba) uses a static permittivity of 9.4 to 11.0 by axis."], "caution": "Some of these results are doubtful; see the notes after them.", "values": {"stable_charges": null, "transition_levels": null}, "structure": {"cell": {"a": 3.443, "c": 5.131}, "sites": [["Al", "2g", 0, 0.5, 0.1885], ["C", "1a", 0, 0, 0], ["S", "1c", 0.5, 0.5, 0.5]], "relaxed_in": "r²SCAN", "starting_structure": "a calculated one from the Open Quantum Materials Database"}, "ground_state": {"method": "r²SCAN", "program": "our DFT code", "energy_above_hull_meV_per_atom": 48, "magnetic_order": "none"}, "notes_on_the_results": {"notes": ["VASP then ran DD-RSH-CAM on five of the defect's structures and on the perfect cell, with the atoms held. Those are the states that were stable in r²SCAN or might become so, and the hybrid hasn't tested any other charge. The valence-band top is the perfect cell's highest level, moved by r²SCAN's step from its k-point to the true top, and the gap of 1.5 eV is DD-RSH-CAM's by our DFT code. DD-RSH-CAM's share of exact exchange falls from 100% at short range to 16% at long range, which is the inverse of the crystal's electronic permittivity, and is half way between at 0.4 Å.", "Its levels in DD-RSH-CAM aren't settled, since at a charge of +1 a carrier has a wide orbital, which in so small a cell gains up to 0.3 eV too much by exchange with itself.", "Counting from the valence-band top, the study from r²SCAN's energies, in HSE06's gap of 1.2 eV, has (0/−1) at 0.71 eV. That puts (0/−1) 0.48 eV below HSE06's conduction-band bottom.", "These further numbers aren't settled. By DD-RSH-CAM's own states, at +2, +1, 0, −1 and −2, (+1/0) lies 0.22 eV above the valence-band top, and (0/−1) lies 0.70 eV above the valence-band top. The energy of so spread a hole depends on the cell. At its one k-point, the perfect crystal's highest filled level lies 0.21 eV below the valence-band top, and the hole gains up to 0.29 eV by exchange with itself.", "The remaining notes are on the crystal's structure and ground state.", "The crystal lies 48 meV per atom above another structure of this formula, one from OQMD in space group I-42d.", "At its size, the gap in r²SCAN is typically 20 to 40% too narrow, by our tests, and can be under half the real one."], "on_the_method": {"known_error": "This sort of defect wasn't checked systematically, but donors' levels deeper than 0.1 eV were 0.4 eV from measured ones on average, and anion vacancies' 0.2 eV."}}, "run_times": {"this_property": ["Our DFT code, r²SCAN DFPT permittivity and Born charges with their ground state (4 atoms, 256 k-points, further k-points of its own for the field's response): 18 s on 4 vCPUs (AMD EPYC).", "Our DFT code, RPA@r²SCAN dielectric matrix at one q-point with its ground state (4 atoms, 8 k-points, 546 empty bands, 150 eV screening cutoff): 6 s on 4 vCPUs (Intel Xeon).", "Our DFT code, DD-RSH-CAM single point (4 atoms, 256 k-points): 8 s on 16 vCPUs (Intel Xeon).", "Our DFT code, DD-RSH-CAM's screened stand-in single point with band energies (4 atoms, 256 k-points, bands at 1 k-point): 13 s on 16 vCPUs (Intel Xeon).", "Our DFT code, r²SCAN single point (4 atoms, 150 k-points): 5 s on 4 vCPUs (Intel Xeon).", "Our DFT code, HSE06 single point with band energies (4 atoms, 256 k-points, bands at 1 k-point): 13 s on 16 vCPUs (Intel Xeon).", "Our DFT code, r²SCAN single point with band energies (4 atoms, 432 k-points, bands at 4 k-points): 8 s on 4 vCPUs (Intel Xeon).", "Our DFT code, r²SCAN DFPT Γ-point phonons, permittivity and Born charges with their ground state (4 atoms, 256 k-points, further k-points of its own for the field's response): 20 s on 4 vCPUs (AMD EPYC).", "pydefect, finite-size charge corrections, 29 runs: 1 to 3 s each on 4 vCPUs, summing to 66 s.", "Its runs, timed or not, include those on the perfect crystal, and the semilocal search for the defect's structures."]}}